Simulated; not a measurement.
{"formula": "ZrCrB", "space_group": "P4/nmm", "property": "Bader charges", "method": {"name": "r²SCAN, with Bader's analysis of the density", "program": "our DFT code", "known_error": "In our tests on over 100 crystals, our DFT code's and VASP's mean charges of an element differed by 0.01 e in the median, and by about 0.3 e at most, in perchlorates, where our DFT code's match a calculation with all the electrons."}, "notes": ["A Bader charge is not an oxidation state: in a salt it's usually smaller, and in an alloy it also counts how the atoms share the space.", "Our own script averages the atoms' charges, and gives any maximum of the density on a bond between two like atoms of a non-metal or metalloid to those atoms.", "Electrons between the atoms, as in an electride, count as an atom's unless the density has a maximum there.", "The remaining notes are on the crystal's structure and ground state.", "r²SCAN puts the magnetic metals Cr, Fe and Co too low in energy beside many of their compounds, so one that has been made can seem unstable, most of all where that element is among its competing phases."], "caution": "The crystal's structure or ground state is in some doubt; see the notes after the results.", "structure": {"origin_choice": 2, "cell": {"a": 3.372, "c": 6.779}, "sites": [["Zr", "2c", 0.25, 0.25, 0.3521], ["Cr", "2a", 0.75, 0.25, 0], ["B", "2c", 0.25, 0.25, 0.7784]], "relaxed_in": "r²SCAN", "starting_structure": "a calculated one from the Alexandria database"}, "values": {"mean_charges_e": {"Zr": 1.28, "Cr": 0.39, "B": -1.63}, "mean_basin_volumes_Å3": {"Zr": 14.6, "Cr": 10.5, "B": 13.2}, "electrons_outside_the_atoms_per_formula_unit": 0.04}, "ground_state": {"method": "r²SCAN", "program": "our DFT code", "energy_above_hull_meV_per_atom": 136, "magnetic_order": "antiferromagnetic", "kind_of_order_is_decided_in_this_method": false}, "notes_on_the_results": {"notes": ["The density has maxima away from the nuclei, whose 0.04 electrons per formula unit belong to no atom.", "The remaining notes are on the crystal's structure and ground state.", "The magnetic order is undecided, since the lowest states are too close to rank with confidence. DFT often gives a metal weak moments that the real one lacks, so this one's may not be real."]}, "run_times": {"this_property": ["Our DFT code, r²SCAN single point with Bader charges (6 atoms, 1,152 k-points, spin-polarised): 2.2 min on 4 vCPUs (Intel Xeon)."]}}